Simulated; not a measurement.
{"formula": "Sb2S3", "space_group": "Pnma", "property": "a dopant's or impurity's charge states, levels and formation energy", "of": {"defect": "Ge on S's site", "site": ["S", "4c", 0.3759, 0.25, 0.561]}, "series": ["Guests on S's site in Sb2S3 (Pnma)", "Ge on S's site in different crystals"], "results": {"r²SCAN+rVV10": {"method": {"name": "r²SCAN+rVV10 supercell at one k-point, searched from several starting structures in PBEsol, corrected for its size, and set against HSE06's band edges, with the energies of the states that are stable or nearly so from a larger supercell of 120 atoms at four k-points", "program": "VASP 6.6.1 for the supercells and the alignment of the band edges, and our DFT code for the host's permittivities, gap in HSE06 and competing phases, with our own scripts for the search, the relaxations and the size correction", "known_error": "As it's run here, against 16 measured levels of s and p elements on a site (12 in Si or Ge), this method was 0.09 eV off on average, or 7% of the gap (34% at worst), where guessing mid-gap is 31% off. That passed our mark. It gave no value for 2 more. The tests of the method as it's run here weren't blind: the calculation, and our rules for which values count, were refined after results on those cases had been seen, though nothing was fitted to them. Formation energies were checked only for 8 interstitial 3d metals in Si, and were 0.43 eV (16%) from measured ones on average, and mostly too low.", "formation_energies": "They are VASP's, all raised by 0.01 eV, which is our DFT code's difference from it on single points at a charge of +2, each with its own elements. That is because VASP's PAW files here are lighter."}, "values": {"host_band_gap_in_HSE06_eV": 1.83, "stable_charges": [4, 2, 0, -2], "further_charges_may_be_stable": true, "transition_levels": [{"charges": "+4/+2", "above_valence_band_eV": 0.68, "below_conduction_band_eV": 1.14}, {"charges": "+2/0", "above_valence_band_eV": 0.95, "below_conduction_band_eV": 0.88}, {"charges": "0/-2", "above_valence_band_eV": 1.25, "below_conduction_band_eV": 0.58}], "formation_energy_with_fermi_level_at_valence_band_top_eV": {"+4": -1.94, "+3": -0.86, "+2": -0.57, "+1": 0.58, "0": 1.32, "-1": 2.76, "-2": 3.81}, "formation_energy_with_fermi_level_in_mid_gap_eV": 1.26, "growth_for_these_energies": {"favours_the_defect": "most", "chemical_potentials_from_elements_at_0_K_eV": {"Ge": -0.14, "S": -0.53}, "in_equilibrium_with": ["elemental Sb", "solid GeS₂ from the Materials Project"]}}, "bader_charges": {"method": "Bader's partition of r²SCAN+rVV10's density in our DFT code, on VASP's structures and spins, in units of e. They are usually much smaller than formal charges.", "by_the_cell's_charge": {"+4": {"guest": 0.82, "atom_that_it_replaces": -0.86, "nearest_neighbours": [{"element": "S", "count": 3, "mean_charge": -0.84, "in_the_perfect_crystal": -0.84}]}, "+2": {"guest": 0.56, "atom_that_it_replaces": -0.86, "nearest_neighbours": [{"element": "Sb", "count": 1, "mean_charge": 0.91, "in_the_perfect_crystal": 1.28}, {"element": "S", "count": 2, "mean_charge": -0.82, "in_the_perfect_crystal": -0.85}]}, "0": {"guest": 0.15, "atom_that_it_replaces": -0.86, "nearest_neighbours": [{"element": "Sb", "count": 2, "mean_charge": 0.84, "in_the_perfect_crystal": 1.28}, {"element": "S", "count": 1, "mean_charge": -0.85, "in_the_perfect_crystal": -0.83}]}, "−2": {"guest": -0.31, "atom_that_it_replaces": -0.86, "nearest_neighbours": [{"element": "Sb", "count": 5, "mean_charge": 1.01, "in_the_perfect_crystal": 1.28}]}}}, "second_code": {"method": "Our DFT code repeated the stable states in r²SCAN+rVV10 as single points on VASP's structures and spins, with its own PAW files and its own energies of the elements. It then searched each for a lower electronic state, with the spin free and the atoms held. The structures, the band edges, any change in a larger supercell and any hydrogen-like estimate are taken from the first calculation, so those aren't checked.", "levels_above_valence_band": {"(+4/+2)": {"VASP_eV": 0.68, "dft_eV": 0.7, "difference_as_percent_of_the_gap": 0.8}, "(+2/0)": {"VASP_eV": 0.95, "dft_eV": 0.95, "difference_as_percent_of_the_gap": 0.3}, "(0/−2)": {"VASP_eV": 1.25, "dft_eV": 1.25, "difference_as_percent_of_the_gap": 0.3}}, "formation_energy_from_the_elements_in_mid_gap": {"VASP_eV": 1.64, "dft_eV": 1.65, "difference_as_percent": 0.6}, "search_by_charge": {"+4": "It found no state more than 0.05 eV lower.", "+2": "It found no state more than 0.05 eV lower.", "0": "It found no state more than 0.05 eV lower.", "−2": "It found no state more than 0.05 eV lower."}}, "g0w0": {"method": "Our DFT code ran G₀W₀ from r²SCAN, without spin–orbit coupling, on the host's own cell, with a k-mesh of 4×2×2, and on the defect's closed shells, with the supercell's 60 sites and one k-point. A closed shell's quasiparticle gives the level with the atoms held, and our own code corrects that for the cell's size, taking its charge as a point. VASP's energy of the relaxation that follows is added where an electron leaves, and subtracted where one arrives. A level that takes several electrons at once is the mean of its steps. These levels weren't converged in the cell's size or checked against measurements, and a d or f level can depend strongly on the functional from which G₀W₀ starts.", "host's_gap_eV": 1.91, "levels": {"(+2/0)": {"r²SCAN+rVV10's_level_as_percent_of_HSE06's_gap": 52, "G₀W₀'s_level_above_its_valence_band_eV": 0.97, "as_percent_of_its_gap": 51, "steps": [{"from_charge": 2, "to_charge": 1, "G₀W₀'s_level_with_the_atoms_held_eV": 1.86, "r²SCAN+rVV10's_relaxation_energy_eV": 0.67, "change_in_a_larger_supercell_eV": 0.03}, {"from_charge": 0, "to_charge": 1, "G₀W₀'s_level_with_the_atoms_held_eV": 0.4, "r²SCAN+rVV10's_relaxation_energy_eV": 0.3, "change_in_a_larger_supercell_eV": 0.02}]}}}}, "HSE06": {"method": {"name": "HSE06 supercell at one k-point, with the atoms relaxed from where r²SCAN+rVV10 left them after a search in PBEsol, and corrected for its size, with r²SCAN+rVV10's changes of energy in a larger supercell of 120 atoms at four k-points", "program": "Our DFT code, after the semilocal runs in VASP 6.6.1, with our own scripts for the search, the relaxations and the size correction", "known_error": "As it's run here, against 18 measured levels of s and p elements on a site (13 in Si or Ge), this method was 0.08 eV off on average, or 9% of the gap (36% at worst), and mostly too high, where guessing mid-gap is 32% off. That passed our mark. The tests of the method as it's run here weren't blind: the calculation, and our rules for which values count, were refined after results on those cases had been seen, though nothing was fitted to them."}, "values": {"host_band_gap_eV": 1.84, "stable_charges": [4, 2, 0, -2], "further_charges_may_be_stable": true, "transition_levels": [{"charges": "+4/+2", "above_valence_band_eV": 0.71, "below_conduction_band_eV": 1.13}, {"charges": "+2/0", "above_valence_band_eV": 0.99, "below_conduction_band_eV": 0.85}, {"charges": "0/-2", "above_valence_band_eV": 1.27, "below_conduction_band_eV": 0.57}]}}, "DD-RSH-CAM": {"method": {"name": "DD-RSH-CAM supercell at one k-point, with the atoms relaxed from where r²SCAN+rVV10 left them after a search in PBEsol, and corrected for its size, with r²SCAN+rVV10's changes of energy in a larger supercell of 120 atoms at four k-points", "program": "Our DFT code, after the semilocal runs in VASP 6.6.1, with our own scripts for the search, the relaxations and the size correction", "known_error": "As it's run here, against 16 measured levels of s and p elements on a site (13 in Si or Ge), this method was 0.10 eV off on average, or 10% of the gap (42% at worst), and mostly too high, where guessing mid-gap is 31% off. That passed our mark. It gave no value for 2 more. The tests of the method as it's run here weren't blind: the calculation, and our rules for which values count, were refined after results on those cases had been seen, though nothing was fitted to them."}, "values": {"host_band_gap_eV": 1.81, "stable_charges": [4, 2, 0, -2], "further_charges_may_be_stable": true, "transition_levels": [{"charges": "+4/+2", "above_valence_band_eV": 0.69, "below_conduction_band_eV": 1.12}, {"charges": "+2/0", "above_valence_band_eV": 0.99, "below_conduction_band_eV": 0.83}, {"charges": "0/-2", "above_valence_band_eV": 1.27, "below_conduction_band_eV": 0.55}]}}}, "formation_energy_from_the_elements_in_mid_gap": {"about": "The guest comes from its element at 0 K, and any atom that it replaces returns to its own, so no compound limits their chemical potentials. The Fermi level is in the middle of HSE06's gap, and each method has its own lowest charge there. The elements have r²SCAN's structures and magnetic orders in each method, but for weak moments and moves worth under 0.05 eV, and any change that r²SCAN found in a larger supercell is added in each. Unless it's noted otherwise, the r²SCAN and rev-vdW-DF2 values are VASP's, shifted by our DFT code's difference from it on single points in r²SCAN. The HSE06 value comes from the same code and supercells as its levels, with no dispersion forces. The rev-vdW-DF2 value comes from single points in VASP on r²SCAN's structures and spins, at each charge within 0.5 eV of the lowest in r²SCAN. HSE06's and rev-vdW-DF2's formation energies haven't been checked against measurements.", "r²SCAN+rVV10": {"program": "VASP, shifted towards our DFT code", "charge": 2, "energy_eV": 1.65}, "HSE06": {"program": "our DFT code", "charge": 2, "energy_eV": 1.48, "by_charge_with_fermi_level_at_valence_band_top_eV": {"+4": -1.77, "+2": -0.36, "0": 1.61, "−2": 4.15}}, "rev-vdW-DF2": {"program": "VASP, shifted towards our DFT code", "charge": 2, "energy_eV": 1.51}, "agreement": {"on_the_sign": "they agree", "spread_eV": 0.17, "spread_as_percent_of_the_mean_size": 11}}, "explaining_quantities": {"about": "These are for the first supercell, and the charges that came out stable, except those whose energy is only an estimate. Each functional relaxes from the last one's structure, and stops once it's predicted to gain under 8 meV more (16 in r²SCAN, after its first step), so distances may be a few hundredths of an Å off its own minimum, or still the last one's. One k-point can split bonds that should be equal, by as much as 6% for a soft centre in a narrow gap, and so a splitting of that size doesn't show a real distortion. A guest's move off its site may be false too. Orbitals are Kohn–Sham ones at the supercell's one k-point, which misses the band edges, and count from that functional's own valence-band top with no correction for the cell's charge, so they aren't transition levels. The nearest atoms needn't all be bonded.", "host_band_edges_on_r²SCAN+rVV10's_structure_with_the_mean_potentials_aligned": {"r²SCAN+rVV10": {"valence_band_top_eV": 0.0, "conduction_band_bottom_eV": 1.45}, "HSE06": {"valence_band_top_eV": -0.23, "conduction_band_bottom_eV": 1.6}}, "host_static_permittivity_in_r²SCAN_principal_values": [11.1, 76.5, 126.2], "r²SCAN+rVV10": {"moments_and_shares": "within VASP's atomic spheres", "nearest_atoms_of_the_replaced_atom_Å": {"Sb": [2.54, 2.55, 3.16]}, "by_charge": {"+4": {"nearest_atoms_Å": {"S": [2.36, 2.41, 2.42]}, "guest_off_its_site_Å": 1.75, "largest_move_of_a_host_atom_Å": 0.32, "the_cell's_moment_μB": 0, "highest_filled_orbital": {"eV": -0.07, "percent_on_the_guest": 0}, "lowest_empty_orbital": {"eV": 1.15, "percent_on_the_guest": 13}}, "+2": {"nearest_atoms_Å": {"S": [2.29, 2.41], "Sb": [2.65, 2.85]}, "guest_off_its_site_Å": 1.91, "largest_move_of_a_host_atom_Å": 1.59, "the_cell's_moment_μB": 0, "highest_filled_orbital": {"eV": -0.1, "percent_on_the_guest": 2}, "lowest_empty_orbital": {"eV": 1.43, "percent_on_the_guest": 8}}, "0": {"nearest_atoms_Å": {"S": [2.42], "Sb": [2.65, 2.78]}, "guest_off_its_site_Å": 0.64, "largest_move_of_a_host_atom_Å": 0.59, "the_cell's_moment_μB": 0, "highest_filled_orbital": {"eV": 0.33, "percent_on_the_guest": 22}, "lowest_empty_orbital": {"eV": 1.73, "percent_on_the_guest": 2}}, "-2": {"nearest_atoms_Å": {"Sb": [2.69, 2.69, 2.74, 3.1, 3.17], "S": [3.31]}, "guest_off_its_site_Å": 0.25, "largest_move_of_a_host_atom_Å": 0.48, "the_cell's_moment_μB": 0, "highest_filled_orbital": {"eV": 0.49, "percent_on_the_guest": 22}, "lowest_empty_orbital": {"eV": 1.74, "percent_on_the_guest": 1}}}}, "HSE06": {"moments_and_shares": "Hirshfeld's and Voronoi's, in our DFT code", "nearest_atoms_of_the_replaced_atom_Å": {"Sb": [2.53, 2.53]}, "by_charge": {"+4": {"nearest_atoms_Å": {"S": [2.35, 2.41, 2.42]}, "guest_off_its_site_Å": 1.76, "largest_move_of_a_host_atom_Å": 0.33, "the_cell's_moment_μB": 0, "highest_filled_orbital": {"eV": -0.09, "percent_on_the_guest": 0}, "lowest_empty_orbital": {"eV": 1.66, "percent_on_the_guest": 11}}, "+2": {"nearest_atoms_Å": {"S": [2.28, 2.38], "Sb": [2.69]}, "guest_off_its_site_Å": 1.92, "largest_move_of_a_host_atom_Å": 1.62, "the_cell's_moment_μB": 0, "highest_filled_orbital": {"eV": -0.12, "percent_on_the_guest": 7}, "lowest_empty_orbital": {"eV": 1.83, "percent_on_the_guest": 6}}, "0": {"nearest_atoms_Å": {"S": [2.41], "Sb": [2.67, 2.77]}, "guest_off_its_site_Å": 0.61, "largest_move_of_a_host_atom_Å": 0.64, "the_cell's_moment_μB": 0, "highest_filled_orbital": {"eV": 0.37, "percent_on_the_guest": 22}, "lowest_empty_orbital": {"eV": 2.2, "percent_on_the_guest": 2}}, "-2": {"nearest_atoms_Å": {"Sb": [2.69, 2.69, 2.71, 3.12, 3.2], "S": [3.3]}, "guest_off_its_site_Å": 0.26, "largest_move_of_a_host_atom_Å": 0.56, "the_cell's_moment_μB": 0, "highest_filled_orbital": {"eV": 0.46, "percent_on_the_guest": 22}, "lowest_empty_orbital": {"eV": 2.16, "percent_on_the_guest": 2}}}}, "DD-RSH-CAM": {"moments_and_shares": "Hirshfeld's and Voronoi's, in our DFT code", "nearest_atoms_of_the_replaced_atom_Å": {"Sb": [2.53, 2.53]}, "by_charge": {"+4": {"nearest_atoms_Å": {"S": [2.36, 2.42, 2.42]}, "guest_off_its_site_Å": 1.76, "largest_move_of_a_host_atom_Å": 0.33, "the_cell's_moment_μB": 0, "highest_filled_orbital": {"eV": -0.11, "percent_on_the_guest": 0}, "lowest_empty_orbital": {"eV": 1.63, "percent_on_the_guest": 11}}, "+2": {"nearest_atoms_Å": {"S": [2.28, 2.38], "Sb": [2.7]}, "guest_off_its_site_Å": 1.92, "largest_move_of_a_host_atom_Å": 1.63, "the_cell's_moment_μB": 0, "highest_filled_orbital": {"eV": -0.13, "percent_on_the_guest": 6}, "lowest_empty_orbital": {"eV": 1.83, "percent_on_the_guest": 6}}, "0": {"nearest_atoms_Å": {"S": [2.41], "Sb": [2.68, 2.78]}, "guest_off_its_site_Å": 0.62, "largest_move_of_a_host_atom_Å": 0.64, "the_cell's_moment_μB": 0, "highest_filled_orbital": {"eV": 0.35, "percent_on_the_guest": 22}, "lowest_empty_orbital": {"eV": 2.17, "percent_on_the_guest": 2}}, "-2": {"nearest_atoms_Å": {"Sb": [2.7, 2.7, 2.74, 3.11, 3.19], "S": [3.3]}, "guest_off_its_site_Å": 0.26, "largest_move_of_a_host_atom_Å": 0.53, "the_cell's_moment_μB": 0, "highest_filled_orbital": {"eV": 0.47, "percent_on_the_guest": 22}, "lowest_empty_orbital": {"eV": 2.14, "percent_on_the_guest": 2}}}}}, "structure": {"host": {"relaxed_in": "r²SCAN+rVV10", "relaxed_by": "our DFT code", "cell": {"a": 11.467, "b": 3.841, "c": 11.223}, "sites": [["Sb", "4c", 0.029, 0.25, 0.1735], ["Sb", "4c", 0.3524, 0.25, 0.9652], ["S", "4c", 0.0497, 0.25, 0.6223], ["S", "4c", 0.2047, 0.25, 0.3092], ["S", "4c", 0.3759, 0.25, 0.561]], "starting_structure": "a calculated one from the Materials Project"}, "defect_in_r²SCAN+rVV10": {"supercell_vectors_Å": [[0.0, 0.0, -11.223], [0.0, -11.467, 0.0], [-11.522, 0.0, 0.0]], "the_16_nearest_atoms_from_the_guest_by_charge_Å": {"+4": [["S", -0.01, -2.36, -0.08], ["S", 1.77, 0.35, 1.6], ["S", -1.79, 0.34, 1.6], ["Sb", 1.99, -1.21, -2.26], ["Sb", -1.99, -1.2, -2.27], ["Sb", 2.05, 2.58, 0.45], ["Sb", -2.08, 2.56, 0.44], ["Sb", 0.0, 1.19, 3.76], ["S", -0.01, -0.51, -3.93], ["S", 3.81, 1.52, -1.04], ["S", -0.01, 3.39, 2.58], ["S", -3.86, 1.52, -1.04], ["Sb", -1.92, -3.29, 1.97], ["Sb", 1.95, -3.29, 1.98], ["S", 3.82, -2.32, -0.37], ["S", -3.83, -2.33, -0.36]], "+2": [["S", 0.96, -1.69, 1.21], ["S", -0.76, 1.14, 1.98], ["Sb", 2.07, 1.47, -0.77], ["Sb", -2.83, 0.38, -0.08], ["Sb", -0.84, -1.13, 3.11], ["S", -2.75, -1.72, 1.29], ["S", 3.1, -0.75, -1.55], ["S", 3.0, 1.26, 2.1], ["S", 1.2, 2.09, -3.04], ["S", 1.06, 4.12, -0.1], ["S", -2.69, 1.92, -2.85], ["Sb", 1.1, -3.35, -2.58], ["Sb", 3.02, -1.04, 2.99], ["Sb", -0.89, 0.86, -4.35], ["Sb", 1.16, 2.36, 3.79], ["S", -0.84, -4.51, -0.83]], "0": [["S", 1.21, -0.49, 2.04], ["Sb", 1.82, 1.88, 0.45], ["Sb", -2.14, 1.55, 0.85], ["Sb", 1.62, -2.2, -1.43], ["S", -0.27, -3.32, 0.25], ["S", -2.27, -0.46, 2.47], ["Sb", -2.17, -2.21, -1.43], ["S", -0.26, -1.54, -3.17], ["S", 3.68, 0.41, -0.37], ["Sb", -0.24, 2.11, -3.23], ["Sb", -0.26, 0.16, 4.0], ["S", -0.29, 2.51, 3.24], ["S", -4.08, 0.38, -0.35], ["S", -2.11, 3.11, -1.7], ["S", 1.74, 3.3, -1.79], ["S", 3.58, -3.3, 0.35]], "-2": [["Sb", 1.94, 1.29, 1.33], ["Sb", -1.97, 1.28, 1.31], ["Sb", 0.03, 1.72, -2.14], ["Sb", 1.81, -2.33, -0.95], ["Sb", -1.88, -2.36, -0.97], ["S", -0.02, -1.82, -2.76], ["S", -0.01, -3.47, 0.69], ["S", -1.95, -0.68, 2.97], ["S", 1.94, -0.67, 2.99], ["S", -1.88, 3.08, -1.18], ["S", 1.94, 3.08, -1.17], ["S", 3.86, 0.15, 0.12], ["S", -3.9, 0.16, 0.11], ["S", 0.0, 2.27, 3.73], ["Sb", -0.02, 0.02, 4.71], ["Sb", -3.82, 2.03, -2.53]]}}}, "notes": {"on all the methods": ["Charges from +4 to −2 were calculated, in a supercell of 60 atoms whose images lie 11.2 Å apart. There, at one mean-value k-point, away from Γ, VASP relaxed 217 defect structures with PBEsol, and then, with r²SCAN+rVV10, the best at each charge that the defect held. A relaxation stops, often at its first step in the second functional, once it is predicted to gain under 4 meV more in the first or 8 meV in the second (16 after its first step), and that gain is counted. One that runs out of steps may have up to 50 meV left. The size correction (after Kumagai and Oba) uses a static permittivity of 11 to 126 by axis. Of the structures in PBEsol, 64 began from random distortions on the reported site, at charges of +4, +3, +2, 0, −1 and −2. Where PBEsol left other forms near the best there, the lowest few were relaxed in r²SCAN+rVV10 too. Last, 15 in PBEsol began from the best structure of a nearby charge, which led to a lower state at a charge of +1. That stage, with its finds carried to nearby charges, lowered the first supercell's own state by 0.44 eV at +1. Since the first supercell's size can decide between close structures, one more of them, at a charge of +4, was relaxed in r²SCAN+rVV10 in a larger one too. No clearly lower state came of that. Each of three sites of S had its own search through the charges. The numbers here are for the site S3, on which the defect costs least in r²SCAN+rVV10, to within 0.05 eV, at a charge of 0.", "The levels on the other sites are only for information, and are from r²SCAN+rVV10's energies in the first supercell, counted from HSE06's valence-band top. On S2 it costs 0.07 eV more in mid-gap, and has (+4/−2) at 1.01 eV.", "No charge more positive than +4 was calculated, though it may reach one, so a level may be missing, and the formation energy too high.", "Only the nearest neighbours are listed, so longer bonds may be left out.", "An element's sites are numbered in the order in which the structure lists them.", "Every value leaves out spin–orbit coupling, which in r²SCAN+rVV10 narrows the host's gap by 0.06 eV (4%).", "The host was relaxed with its symmetry kept. On a coarser k-mesh that both codes took, VASP's gap with the supercell's PAW files differs from our DFT code's in HSE06 by −0.042 eV (−2.3%), and in DD-RSH-CAM by −0.082 eV (−4.5%). The conduction-band bottom is set by our DFT code's gap, so depths below it from VASP's cells would change by as much against VASP's own.", "DD-RSH-CAM's share of exact exchange comes from the electronic permittivity in r²SCAN, and wasn't made self-consistent. Fitted to the screening in the random-phase approximation on r²SCAN's bands, its inverse range is 1.24 Å⁻¹.", "The search can still miss a lower structure. In 91 settled defects of a random sample, twelve further random starting structures at each charge that they held lowered the least energy at some Fermi level by over 0.1 eV in 11, in r²SCAN's first supercell. The median of those falls was 0.4 eV (17% of the gap), and the largest 1.9 eV. Counting unstable charges too, 27 of 424 states fell by over 0.1 eV. This record's values include no such further random structures.", "At a charge of +1, the search's last stage replaced its earlier state, for a gain of under 0.5 eV. That earlier state could still be the lower in a larger supercell or a hybrid.", "To scale any error here, 0.1 eV is 5.5% of this crystal's gap in HSE06. The tests and other runs of ours that the methods' notes cite mostly used earlier builds of the programs."], "on r²SCAN+rVV10": ["Aligned by the mean electrostatic potential, HSE06's valence-band top lies 0.23 eV below r²SCAN+rVV10's, and its conduction-band bottom 0.15 eV above r²SCAN+rVV10's, whose gap is 1.45 eV with the supercell's settings. Unless it is said below, a deep level stays put while those edges move, so its depth changes by that edge's shift.", "With r²SCAN+rVV10, VASP also relaxed the states that are stable or nearly so in a larger supercell, of 120 atoms whose images lie 16.0 Å apart, and corrected them likewise. That changed their energies by +0.22 eV at +4, +0.06 eV at +3, −0.10 eV at +2, −0.06 eV at +1, −0.05 eV at 0, +0.02 eV at −1 and +0.13 eV at −2. In that cell they and the perfect crystal were last relaxed with four k-points in place of one, which by itself changed their energies by up to 0.01 eV. The results include those changes, while the structures and the relaxation that follows a capture are the first cell's. Any other charge takes the change of the nearest one that was repeated. Counting from the valence-band top, the first cell alone gave (+4/+2) at 0.84 eV; (+2/0) at 0.92 eV; (0/−2) at 1.16 eV. A still larger cell might move (+4/+2) by up to as much again, either way.", "The level (+4/+2) takes more than one electron at once (negative U), and there the charge +3 lies 0.39 eV higher. The level (+2/0) takes more than one electron at once (negative U), and there the charge +1 lies 0.20 eV higher. The level (0/−2) takes more than one electron at once (negative U), and there the charge −1 lies 0.19 eV higher.", "At a charge of −2, it has 5 Sb at 2.69 to 3.17 Å, where S had 2 Sb at 2.54 Å, and lies 0.3 Å off the site. At a charge of 0, it has 1 S at 2.42 Å and 2 Sb at 2.65 to 2.78 Å, where S had 2 Sb at 2.54 Å, and lies 0.6 Å off the site. At a charge of +2, it has 2 S at 2.29 to 2.41 Å and 1 Sb at 2.65 Å, where S had 2 Sb at 2.54 Å (of which 1 Sb is now 2.85 Å away), and lies 1.9 Å off the site, and one Sb atom has moved 1.6 Å away from the defect's site. At a charge of +4, it has 3 S at 2.36 to 2.42 Å, where S had 2 Sb at 2.54 Å (of which 2 Sb are now 3.33 Å away), and lies 1.8 Å off the site.", "The atoms then move, by 5.3 amu^½ Å in mass-weighted distance, and give 0.39 eV to phonons, so the emission peaks at 0.67 eV. Of that relaxation, 0.08 eV is the correction for the cell's size, mostly for the ions' polarisation beyond it. The motion and its forces are only those within the cell. By the forces that set off that motion, the phonons' mean energy is 18 meV, and so the Huang–Rhys factor is 21. That makes the band 0.20 eV wide at half its height in the cold, and 0.34 eV at 300 K. The two states' parabolas cross 0.29 eV up, which is the classical barrier to capture without light. Any error in HSE06's gap passes into these energies. That isn't among the levels above, since the state at a charge of −1 misses being stable by 0.19 eV where it comes nearest. In that state, with one unpaired electron and 42% of the atoms' spin on one Ge, it has 5 Sb at 2.71 to 3.22 Å and 1 S at 3.26 Å, where S had 4 Sb at 2.54 to 3.42 Å and 1 S at 3.44 Å. Stiff modes rule the phonons' mean energy, so the Huang–Rhys factor is a lower bound. In our tests of an earlier version of this method in GaN, emission peaks were 0.15 to 0.9 eV too low, or 4 to 26% of its gap.", "With the Fermi level less than 0.48 eV above the valence-band top its energy is below zero, so it would form until it had pushed the Fermi level back.", "The chemical potentials rest on energies at 0 K in r²SCAN+rVV10, by our DFT code, of the elements, the host and any competing phases, each relaxed within its symmetry and searched for lower magnetic states in small cells. Those phases were picked from lists of known and predicted crystals by earlier calculations and learned potentials' estimates, so one may have been missed. Unmeasured cells that seem to be only the host with a little of the guest weren't counted."], "on HSE06": ["Our DFT code then relaxed the perfect cell and seven of the defect's structures in HSE06, on the same lattice but without dispersion forces. The perfect cell's atoms moved by up to 0.03 Å, which gained 0.14 eV, and the defect's structures were given the same moves beforehand. The valence-band top and the gap of 1.84 eV are HSE06's by our DFT code for the crystal's own cell, whose atoms were relaxed likewise, but on a k-mesh and with its symmetry kept. That widened the gap by 0.01 eV.", "At each structure's end our DFT code searched for a lower electronic state, with the net spin free. The atoms were held in that search, so it can miss a state that is lower only once they have moved. For the states that count it found none more than 0.03 eV lower.", "With r²SCAN+rVV10, VASP also relaxed the states that are stable or nearly so in a larger supercell, of 120 atoms whose images lie 16.0 Å apart, and corrected them likewise. That changed their energies by +0.22 eV at +4, +0.06 eV at +3, −0.10 eV at +2, −0.06 eV at +1, −0.05 eV at 0, +0.02 eV at −1 and +0.13 eV at −2. In that cell they and the perfect crystal were last relaxed with four k-points in place of one, which by itself changed their energies by up to 0.01 eV. HSE06 wasn't run in that cell, and its energies at those charges are given the same changes. A still larger cell might move a level by up to as much again, either way. Any other charge takes the change of the nearest one that was repeated.", "As the Fermi level rises through the gap, the defect's charge goes from +4 to +2, then 0, then −2. (+4/+2) lies 0.71 eV above the valence-band top and 1.13 eV below the conduction-band bottom. It takes more than one electron at once (negative U), and there the charge +3 lies 0.46 eV higher. (+2/0) lies 0.99 eV above the valence-band top and 0.85 eV below the conduction-band bottom. It takes more than one electron at once (negative U), and there the charge +1 lies 0.28 eV higher. (0/−2) lies 1.27 eV above the valence-band top and 0.57 eV below the conduction-band bottom. It takes more than one electron at once (negative U), and there the charge −1 lies 0.28 eV higher.", "Counting from the valence-band top, the study from r²SCAN+rVV10's energies, in HSE06's gap of 1.83 eV on r²SCAN's structure, has (+4/+2) at 0.68 eV; (+2/0) at 0.95 eV; (0/−2) at 1.25 eV.", "At a charge of −2, it has 5 Sb at 2.69 to 3.20 Å, where S had 2 Sb at 2.53 Å, and lies 0.3 Å off the site. At a charge of 0, it has 1 S at 2.41 Å and 2 Sb at 2.67 to 2.77 Å, where S had 2 Sb at 2.53 Å, and lies 0.6 Å off the site. At a charge of +2, it has 2 S at 2.28 to 2.38 Å and 1 Sb at 2.69 Å, where S had 2 Sb at 2.53 Å (of which 1 Sb is now 2.87 Å away), and lies 1.9 Å off the site, and one Sb atom has moved 1.6 Å away from the defect's site. At a charge of +4, it has 3 S at 2.35 to 2.42 Å, where S had 2 Sb at 2.53 Å (of which 2 Sb are now 3.33 Å away), and lies 1.8 Å off the site.", "The defect's own relaxation in HSE06 gained 0.05 eV at +4, 0.06 eV at +3, 0.04 eV at +2, 0.04 eV at +1, 0.04 eV at 0, 0.01 eV at −1 and 0.04 eV at −2.", "The following capture's numbers are only for information, and aren't settled, since one of its two states isn't counted as stable. At a charge of −2 the defect can capture a hole from the valence-band top, which frees 0.98 eV. The atoms then move, by 5.8 amu^½ Å in mass-weighted distance, and give 0.44 eV to phonons, so the emission peaks at 0.55 eV. Of that relaxation, 0.09 eV is the correction for the cell's size, mostly for the ions' polarisation beyond it. The motion and its forces are only those within the cell. By the forces that set off that motion, the phonons' mean energy is 19 meV, and so the Huang–Rhys factor is 23. That makes the band 0.21 eV wide at half its height in the cold, and 0.36 eV at 300 K. The two states' parabolas cross 0.17 eV up, which is the classical barrier to capture without light. Any error in HSE06's gap passes into these energies. This capture is at the level (−1/−2), 0.98 eV above the valence-band top and 0.86 eV below the conduction-band bottom. That isn't among the levels above, since the state at a charge of −1 misses being stable by 0.28 eV where it comes nearest. In that state, with one unpaired electron and 41% of the atoms' spin on one Ge, it has 5 Sb at 2.70 to 3.23 Å and 1 S at 3.27 Å, where S had 3 Sb at 2.53 to 3.20 Å and 1 S at 3.45 Å."], "on DD-RSH-CAM": ["Our DFT code then relaxed the perfect cell and seven of the defect's structures in DD-RSH-CAM, on the same lattice but without dispersion forces. The perfect cell's atoms moved by up to 0.03 Å, which gained 0.10 eV, and the defect's structures were given the same moves beforehand. The valence-band top and the gap of 1.81 eV are DD-RSH-CAM's by our DFT code for the crystal's own cell, whose atoms were relaxed likewise, but on a k-mesh and with its symmetry kept. That widened the gap by 0.01 eV. DD-RSH-CAM's share of exact exchange falls from 100% at short range to 9% at long range, which is the inverse of the crystal's electronic permittivity, and is half way between at 0.4 Å.", "At each structure's end our DFT code searched for a lower electronic state, with the net spin free. The atoms were held in that search, so it can miss a state that is lower only once they have moved. For the states that count it found none more than 0.03 eV lower.", "With r²SCAN+rVV10, VASP also relaxed the states that are stable or nearly so in a larger supercell, of 120 atoms whose images lie 16.0 Å apart, and corrected them likewise. That changed their energies by +0.22 eV at +4, +0.06 eV at +3, −0.10 eV at +2, −0.06 eV at +1, −0.05 eV at 0, +0.02 eV at −1 and +0.13 eV at −2. In that cell they and the perfect crystal were last relaxed with four k-points in place of one, which by itself changed their energies by up to 0.01 eV. DD-RSH-CAM wasn't run in that cell, and its energies at those charges are given the same changes. A still larger cell might move a level by up to as much again, either way. Any other charge takes the change of the nearest one that was repeated.", "As the Fermi level rises through the gap, the defect's charge goes from +4 to +2, then 0, then −2. (+4/+2) lies 0.69 eV above the valence-band top and 1.12 eV below the conduction-band bottom. It takes more than one electron at once (negative U), and there the charge +3 lies 0.44 eV higher. (+2/0) lies 0.99 eV above the valence-band top and 0.83 eV below the conduction-band bottom. It takes more than one electron at once (negative U), and there the charge +1 lies 0.27 eV higher. (0/−2) lies 1.27 eV above the valence-band top and 0.55 eV below the conduction-band bottom. It takes more than one electron at once (negative U), and there the charge −1 lies 0.27 eV higher.", "Counting from the valence-band top, the study from r²SCAN+rVV10's energies, in HSE06's gap of 1.8 eV, has (+4/+2) at 0.68 eV; (+2/0) at 0.95 eV; (0/−2) at 1.25 eV. That puts (+4/+2) 1.14 eV, (+2/0) 0.88 eV and (0/−2) 0.58 eV below HSE06's conduction-band bottom.", "At a charge of −2, it has 5 Sb at 2.70 to 3.19 Å, where S had 2 Sb at 2.53 Å, and lies 0.3 Å off the site. At a charge of 0, it has 1 S at 2.41 Å and 2 Sb at 2.68 to 2.78 Å, where S had 2 Sb at 2.53 Å, and lies 0.6 Å off the site. At a charge of +2, it has 2 S at 2.28 to 2.38 Å and 1 Sb at 2.70 Å, where S had 2 Sb at 2.53 Å (of which 1 Sb is now 2.87 Å away), and lies 1.9 Å off the site, and one Sb atom has moved 1.6 Å away from the defect's site. At a charge of +4, it has 3 S at 2.36 to 2.42 Å, where S had 2 Sb at 2.53 Å (of which 2 Sb are now 3.33 Å away), and lies 1.8 Å off the site.", "The defect's own relaxation in DD-RSH-CAM gained 0.04 eV at +4, 0.03 eV at +3, 0.04 eV at +2, 0.04 eV at +1, 0.03 eV at 0, 0.01 eV at −1 and 0.03 eV at −2.", "The following capture's numbers are only for information, and aren't settled, since one of its two states isn't counted as stable. At a charge of −2 the defect can capture a hole from the valence-band top, which frees 1.00 eV. The atoms then move, by 5.6 amu^½ Å in mass-weighted distance, and give 0.41 eV to phonons, so the emission peaks at 0.59 eV. Of that relaxation, 0.09 eV is the correction for the cell's size, mostly for the ions' polarisation beyond it. The motion and its forces are only those within the cell. By the forces that set off that motion, the phonons' mean energy is 18 meV, and so the Huang–Rhys factor is 22. That makes the band 0.20 eV wide at half its height in the cold, and 0.35 eV at 300 K. The two states' parabolas cross 0.21 eV up, which is the classical barrier to capture without light. Any error in DD-RSH-CAM's gap passes into these energies. This capture is at the level (−1/−2), 1.00 eV above the valence-band top and 0.82 eV below the conduction-band bottom. That isn't among the levels above, since the state at a charge of −1 misses being stable by 0.27 eV where it comes nearest. In that state, with one unpaired electron and 40% of the atoms' spin on one Ge, it has 5 Sb at 2.72 to 3.23 Å and 1 S at 3.27 Å, where S had 3 Sb at 2.53 to 3.20 Å and 1 S at 3.45 Å, and lies 0.3 Å off the site."]}, "run_times": ["HSE06 single point, with a search for lower states, in our DFT code, 2 runs (60 atoms): 132 to 824 s each on 8 vCPUs (AMD EPYC, Intel Xeon).", "HSE06 relaxation, with a search for lower states, in our DFT code (60 atoms): 11 s on one H100.", "HSE06 band edges of the host in our DFT code, 2 runs (20 atoms): 21 to 49 s each on 16 vCPUs (AMD EPYC, Intel Xeon).", "HSE06 relaxation of the host's own cell in our DFT code (20 atoms): 162 s on 8 vCPUs (Intel Xeon).", "HSE06 relaxation, with a search for lower states, in our DFT code, 7 runs (60 atoms): 194 to 1,308 s each on 8 vCPUs (AMD EPYC, Intel Xeon).", "DD-RSH-CAM single point, with a search for lower states, in our DFT code, 2 runs (60 atoms): 189 to 383 s each on 8 vCPUs (AMD EPYC, Intel Xeon).", "DD-RSH-CAM relaxation, with a search for lower states, in our DFT code, 8 runs (60 atoms): 157 to 1,427 s each on 8 vCPUs (AMD EPYC, Intel Xeon).", "DD-RSH-CAM band edges of the host in our DFT code, 2 runs (20 atoms): 25 to 55 s each on 16 vCPUs (AMD EPYC, Intel Xeon).", "DD-RSH-CAM relaxation of the host's own cell in our DFT code (20 atoms): 129 s on 8 vCPUs (AMD EPYC).", "HSE06 single point of a reference in our DFT code, 2 runs (2 to 32 atoms): 16 to 44 s each on 8 vCPUs (AMD EPYC).", "r²SCAN+rVV10 single point, with a search for lower states, in our DFT code, 5 runs (60 atoms): 37 to 71 s each on 8 vCPUs (AMD EPYC, Intel Xeon).", "r²SCAN+rVV10 single point of a reference in our DFT code, 2 runs (2 to 32 atoms): 5 to 8 s each on 8 vCPUs (Intel Xeon).", "G₀W₀ of the host in our DFT code (20 atoms): 157 s on 16 vCPUs (Intel Xeon).", "G₀W₀ of a doped supercell in our DFT code, 2 runs (60 atoms): 104 to 106 s each on 16 vCPUs (Intel Xeon)."]}